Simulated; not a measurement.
{"formula": "BiFeIn2O6", "space_group": "R3", "property": "lattice thermal conductivity", "of": {"temperature_K": 300}, "method": {"name": "the phonons' Boltzmann equation with three-phonon, four-phonon and isotope scattering but none by spins, and wave-like tunnelling between branches, on forces from r²SCAN+U", "program": "The DFT code, phono3py 4.13 and FourPhonon 1.3, with our own scripts for the force constants", "known_error": "In our test of r²SCAN near 300 K on 44 crystals that are bonded in three dimensions, it lay typically 13% above single crystals' measured values and 50% above polycrystals', and one in ten was off by a factor of 2. None of those was a metal or a magnet, or held hydrogen."}, "notes": ["The crystal is taken as perfectly ordered, and any mixing of its elements on one kind of site, as in a solid solution, would usually lower the conductivity, and greatly if their masses differ widely.", "The conductivity is a mean over directions, for the perfect lattice as it is at 0 K, whether or not that survives to this temperature.", "The force constants were fitted to the forces in 70 randomly displaced supercells, with Born charges found by perturbation theory with PBEsol+U, on the crystal as relaxed in that, with a U of 3.5 eV on Fe.", "The strongest bonds set the cubic forces' share, which says little of a loosely held atom.", "The carriers' medians are weighted by the heat that each mode carries, and that of the free path needn't be the product of the other two. These medians follow whichever modes still carry the heat, so more scattering can raise them.", "Branches are counted from the lowest at each wavevector.", "The phonons' mesh has 1,089 wavevectors, and a listed mode's share of the heat is that of all its equivalent wavevectors together. The modes nearest Γ also stand for the longer waves that the mesh misses, so their shares, and those of the lowest frequencies, depend on the mesh.", "Tunnelling between branches is in the conductivity, and is left out of the shares of the heat and of the medians.", "An element's sites are numbered in the order in which the structure lists them.", "The heat capacity and the diffusivity too are the vibrations' alone.", "Wavevectors q are in the reciprocal axes of the conventional cell.", "The vibrations are calculated without spin–orbit coupling, which can shift them with such heavy atoms.", "The remaining notes are on the crystal's structure and ground state.", "In our tests on oxides, the gap in r²SCAN with a U missed measured ones by 0.5 eV on average, and was about as often too wide as too narrow.", "r²SCAN+U can choose the wrong magnetic order, or give one to a crystal that really has none."], "values": {"conductivity_W_per_m_K": 4.1, "conductivity_by_axis_W_per_m_K": {"a": 4.3, "b": 4.3, "c": 3.9}, "isotopically_pure_conductivity_W_per_m_K": 4.1, "conductivity_in_100_nm_grains_W_per_m_K": 2.6, "conductivity_by_axis_within_one_100_nm_grain_W_per_m_K": {"a": 2.7, "b": 2.7, "c": 2.5}, "frequency_below_which_heat_is_carried_in_100_nm_grains_cm-1": {"50%": 56, "90%": 201}, "percent_of_heat_by_the_lowest_three_branches_in_100_nm_grains": 74, "lattice_thermal_diffusivity_mm2_per_s": 1.6, "isochoric_heat_capacity_MJ_per_m3_K": 2.64, "heat_carriers": {"median_free_path_nm": 62, "median_speed_km_per_s": 2.6, "median_lifetime_ps": 17, "percent_of_heat_capacity_that_carries_half_the_heat": 0.38}, "frequency_below_which_heat_is_carried_cm-1": {"50%": 43, "90%": 149}, "percent_of_heat_by_frequency_cm-1": {"0 to 25": 12, "25 to 50": 44, "50 to 75": 25, "75 to 100": 4, "100 to 125": 2, "125 to 150": 3, "150 to 175": 3, "175 to 200": 1, "200 to 225": 1, "over 225": 5}, "percent_of_heat_by_branch": {"1": 21, "2": 34, "3": 29, "4": 1, "5": 1, "6": 2, "7 to 30": 11}, "modes_that_carry_the_most_heat": [{"branch": 3, "at": "q = (1/11, 0, 0)", "equivalent_wavevectors": 6, "frequency_cm-1": 38, "speed_km_per_s": 5.8, "lifetime_ps": 41, "percent_of_heat": 10.5}, {"branch": 2, "at": "q = (1/11, 0, 0)", "equivalent_wavevectors": 6, "frequency_cm-1": 19, "speed_km_per_s": 3.0, "lifetime_ps": 80, "percent_of_heat": 5.4}, {"branch": 2, "at": "q = (1/11, 0, 1/3)", "equivalent_wavevectors": 6, "frequency_cm-1": 27, "speed_km_per_s": 2.7, "lifetime_ps": 65, "percent_of_heat": 3.7}, {"branch": 3, "at": "q = (0, 0, 1/3)", "equivalent_wavevectors": 2, "frequency_cm-1": 38, "speed_km_per_s": 4.8, "lifetime_ps": 42, "percent_of_heat": 3.5}, {"branch": 2, "at": "q = (0, 1/11, 1/3)", "equivalent_wavevectors": 6, "frequency_cm-1": 29, "speed_km_per_s": 2.9, "lifetime_ps": 51, "percent_of_heat": 3.5}, {"branch": 1, "at": "q = (0, 1/11, 1/3)", "equivalent_wavevectors": 6, "frequency_cm-1": 26, "speed_km_per_s": 2.6, "lifetime_ps": 58, "percent_of_heat": 3.2}, {"branch": 3, "at": "q = (1/11, 0, 1/3)", "equivalent_wavevectors": 6, "frequency_cm-1": 53, "speed_km_per_s": 5.1, "lifetime_ps": 15, "percent_of_heat": 3.2}, {"branch": 1, "at": "q = (1/11, 0, 0)", "equivalent_wavevectors": 6, "frequency_cm-1": 15, "speed_km_per_s": 2.4, "lifetime_ps": 67, "percent_of_heat": 3.0}], "heat_capacity_weighted_anharmonic_linewidth_percent_of_frequency": 3.3, "cubic_forces_at_classical_thermal_displacements_percent_of_harmonic": 17, "four_phonon_percent_of_heat_carrying_phonons_scattering": 5, "tunnelling_percent_of_conductivity": 11}, "structure": {"cell": {"a": 5.531, "c": 14.667}, "sites": [["Bi", "3a", 0, 0, 0], ["Fe", "3a", 0, 0, 0.485], ["In", "3a", 0, 0, 0.2733], ["In", "3a", 0, 0, 0.7823], ["O", "9b", 0.0291, 0.2915, 0.3862], ["O", "9b", 0.0232, 0.6809, 0.5447]], "relaxed_in": "r²SCAN+U (U = 2.5 eV on Fe)", "starting_structure": "a calculated one from the Alexandria database"}, "ground_state": {"method": "r²SCAN+U", "program": "dft", "energy_above_hull_meV_per_atom": 94, "magnetic_order": "antiferromagnetic"}, "notes_on_the_results": {"notes": ["The forces are those of the antiferromagnetic state that was calculated, at 0 K. Its spins then have less symmetry than the crystal, so the fit averages the force constants over their domains, and misses the harmonic forces by 0.5%. Heat that the spins carry is left out, and so is their scattering of phonons. That scattering would lower the lattice's part, above all where the spins are disordered. In our test at 300 K, MnF₂, MnO and MnTe, and NiO and Fe₂O₃ with a U, came out at 0.7 to 1.4 times their measured conductivities, but Cr₂O₃ at 3.4 times.", "The conductivity would be 5% higher without four-phonon scattering, and unchanged in the relaxation-time approximation.", "Our own correction for the longest sound waves, which phono3py's mesh samples poorly, gives 15% of the conductivity.", "The grains' walls are taken to scatter every phonon. The conductivity in grains includes 0.45 W/(m K) of tunnelling, which was calculated again with the walls' scattering added to the modes' widths. The values by axis within one grain include tunnelling.", "Tunnelling isn't calculated again for the mean values without four-phonon scattering and with one isotope of each element, but is held at 0.45 W/(m K).", "By the fitted force constants, the lowest optical mode at Γ is 109 cm⁻¹, moving the atoms mostly along c, with 48% of its kinetic energy on Bi and 36% on In (36% on In1); and the lowest mode of the waves that double the cell, at q = (1/2, 0, 1/2), is 61 cm⁻¹, moving the atoms mostly perpendicular to c, with 52% of its kinetic energy on Bi, 27% on In (15% on In2 and 12% on In1) and 17% on O (12% on O1). A mode can be low because its atoms are heavy, so these shares needn't show which atom is held most loosely.", "A separate calculation of its harmonic spectrum, by frozen waves, found no imaginary mode at its own wavevectors."]}, "run_times": {"this_property": ["Drawing of randomly displaced supercells: 2 s on 4 vCPUs (Intel Xeon).", "r²SCAN+U single point, 74 runs (spin-polarised): from 11 s (60 atoms, 6 k-points) to 2.0 min (100 atoms, 6 k-points) on 16 vCPUs, summing to 58 min.", "PBEsol+U single point (20 atoms, 32 k-points, spin-polarised): 15 s on 4 vCPUs (Intel Xeon).", "PBEsol+U single point (20 atoms, 168 k-points, spin-polarised): 27 s on 16 vCPUs (Intel Xeon).", "PBEsol+U relaxation (20 atoms, 32 k-points, spin-polarised, 6 steps): 11 s on 16 vCPUs (AMD EPYC).", "PBEsol+U single point with band energies, 3 runs (20 atoms, 168 k-points, spin-polarised): from 38 s (bands at 145 k-points) to 72 s (bands at 15 k-points) on 16 vCPUs, summing to 2.7 min.", "PBEsol+U DFPT permittivity and Born charges with their ground state (20 atoms, 75 k-points, further k-points of its own for the field's response, spin-polarised): 2.6 min on 16 vCPUs (Intel Xeon).", "phono3py and FourPhonon, phonon Boltzmann transport with three-phonon scattering and randomly sampled four-phonon processes, after a fit of force constants to given forces (10 atoms, 1,089 three-phonon q-points): 5.4 min on 16 vCPUs (AMD EPYC).", "Together these used 19 vCPU-hours."]}}